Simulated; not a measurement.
{"step": "Si3H8* → SiH3SiHSiH3* + H*", "covered_by": "Si*, 18 in the cell, or 14.5 a nm²", "face": "tetragonal WSi₂(112)", "about": "Part of a network of reactions for the thermal atomic layer deposition of WSi2 on itself. The slab was cut from the crystal at rev-vdW-DF2's lattice (a = 3.226, c = 7.858 Å), and is 8.4 Å thick, with its lowest 57% of atoms held and Si outermost. In rev-vdW-DF2 it had the lowest surface energy of 19 endings of 9 low-index faces that aren't polar, each in its smallest cell, at chemical potentials midway between those of the film's equilibria with its two neighbouring solids. In rev-vdW-DF2's tests of this slab with Cl, CO and an adatom, a finer k-mesh than the energies' moved an energy of adsorption by up to 0.005 eV (0.3%), a wider cell (where the site was the same) by 0.04 eV (2.4%), and more held layers by 0.09 eV (5.5%), where the percentages are of those energies' mean size. Its outer atoms shift off their symmetric places, in patterns that lie within 0.02 eV a cell of one another. The film is taken to be this form of the crystal, though it may grow in another, or be amorphous.", "method": "Plane-wave PAW DFT in our DFT code. rev-vdW-DF2 made the structures and vibrations, from starts that learned potentials proposed, and r²SCAN+rVV10, optB88-vdW and RPBE are single points on those structures. optB88-vdW is close kin to rev-vdW-DF2, so their agreement shows little. RPBE has no dispersion, so it binds large fragments too weakly, to the slab and to each other. A star marks what is adsorbed. Energies are electronic, with no zero-point energy unless they say so. PET-MAD ran with D3 dispersion. The slab is W24Si60, with its lowest 48 atoms held, in a cell of 1.24 nm² by 30 Å, with a dipole correction. Its k-mesh is 2×2 shifted for structures and 3×3 for energies, which are extrapolated from a Gaussian smearing of 0.2 eV. Each energy had a search for lower electronic states. rev-vdW-DF2's also tested for a magnet, and the other methods have spin only where it found one. In a bond or a structure the slab's atoms are marked (s) and the layer's (l), and z is from the slab's highest atom under the layer alone. Atoms count as bonded within 1.22 times the sum of their covalent radii plus 0.1 Å, and hollows of different stacking aren't told apart. Wavenumbers are with the slab held still, so by the reduced mass the stretch of a bond to one of its atoms is too low, by up to about half where that atom is much the lighter. The layer is held still too, so the stretch of a heavy atom's bond to one of its light atoms can be several times too low. The layer serves as the surface. Its atoms stay near their places in the lowest arrangement found in which all touch the slab, and none of the slab's moves by over about 1.8 Å. Each energy is taken against that layer alone. Whatever the equation names is added to the whole layer. Whether such a layer would form, or last at a process's temperature, isn't tested here. Each reactant and product is at its lowest found, in a cell of its own with the whole layer. But Si3H8* was sought by landing the free molecule, so a lower form may lie behind a barrier. A path may pass through such a form, and the values still count from the given one.", "the_layer_alone_in_rev-vdW-DF2": {"copies_by_their_bonds": {"Si to 1 Si": 7, "Si to 2 Si and 1 W": 6, "Si to 2 Si": 2, "Si to 1 Si and 1 W": 1, "Si to 3 Si and 1 W": 1, "Si to 3 Si": 1}, "contacts_of_bonding_length_between_copies": {"Si–Si": 27}, "it_rebuilds_the_face": "It moves atoms of the slab by up to about 1.4 Å."}, "search": "The learned potential PET-MAD began 18 scans and 40 guesses with the bonds half made, and refined the lowest. Another search began from a low pose of Si3H8* that DFT had relaxed. DFT tried only the lowest few paths, and a lower one may exist. Moves between sites are taken to be faster than the step.", "known_errors": ["Against 15 barriers of small molecules on Ru, Rh, Ir and NiAl, derived from measurements (three are those of functionals that match molecular beams, one of them RPBE), the mean absolute error was 0.41 eV (46% of the mean size) in rev-vdW-DF2, 0.50 (55%) in r²SCAN+rVV10, 0.35 (39%) in optB88-vdW and 0.16 (18%) in RPBE. On average rev-vdW-DF2 put the 7 from the gas 0.56 eV (77%) too low, the 5 splittings on the surface 0.29 eV (31%) too low and the 3 recombinations 0.28 eV (22%) too high. In rev-vdW-DF2, 29 differences between them of over 0.2 eV (0.87 on average) were 58% off, and 86% had the right sign. So rev-vdW-DF2 missed our pass mark (0.2 eV and 25%, with differences under 50% off and 85% right in sign). RPBE met it. Trends between faces are barely tested. No measured case had a halogen, a precursor or a large ligand, or was on Mo or a silicide.", "That check is of clean faces. Among spectators only two values were checked, water's binding among O on Ru and CO's barrier to burning among O on Rh (with 0.44 of a layer, against the measured 0.5), and the mean absolute error was 0.18 eV (20% of the mean size) in rev-vdW-DF2, 0.33 (37%) in r²SCAN+rVV10, 0.18 (21%) in optB88-vdW and 0.27 (30%) in RPBE. These are too few for a pass.", "A lower arrangement may exist. A fragment that is no step's reactant has seldom had such a start.", "Of 161 random states and tops on covered faces, a search twice as long from another seed found one lower by over 0.1 eV for 29 (18%), by 1.12 eV at most, and only a higher one for 25. It found one for 1 of the 2 that had none.", "In 14 random cases with no spin in the narrower cells, VASP's r²SCAN+rVV10 gave the saddles' heights over their two ends within 0.008 eV of this program's on average (1.0% of their mean size), and 0.04 eV at worst."], "outcome": "The top is a saddle that was converged on DFT's forces, with a negative curvature along its mode. DFT relaxations from its two sides gave the structures before and after it. Those could stop at 0.05 eV/Å, so either may be a shelf and no true minimum.", "top_above_the_reactants_eV": {"covered": {"rev-vdW-DF2": 0.38, "r²SCAN+rVV10": 0.41, "optB88-vdW": 0.4, "RPBE": 0.46, "range": "0.08 eV, 19% of their mean size (0.03 eV without RPBE)"}, "clean": {"rev-vdW-DF2": 0.31, "r²SCAN+rVV10": 0.32, "optB88-vdW": 0.39, "RPBE": 0.42}}, "top_above_the_free_molecule_eV": {"clean": {"rev-vdW-DF2": -0.23, "r²SCAN+rVV10": -0.2, "optB88-vdW": -0.24, "RPBE": 0.7}}, "top_above_the_products_eV": {"clean": {"rev-vdW-DF2": 1.63, "r²SCAN+rVV10": 1.81, "optB88-vdW": 1.69, "RPBE": 1.73}}, "reaction_energy_eV": {"clean": {"rev-vdW-DF2": -1.32, "r²SCAN+rVV10": -1.5, "optB88-vdW": -1.3, "RPBE": -1.31}}, "rates": {"about": "By transition-state theory, at kT/h over the highest in free energy of the top and the two sides, with no tunnelling, diffusion or count of equivalent paths. Where two fragments meet, a constant is per site, and is to be multiplied by both coverages. The adsorbate's atoms vibrate harmonically on a rigid slab, with imaginary modes and those under 50 cm⁻¹ raised to that, which understates the entropy of what is loosely bound. They leave out the layer's own vibrations and the entropy of its arrangements.", "°C": [200, 300, 400], "forward": {"rev-vdW-DF2_zero_point_change_to_the_top_eV": -0.07, "rev-vdW-DF2_prefactor_over_the_top_at_300_°C_per_s": "8.7e+11", "log10_rate_constant_per_s": {"rev-vdW-DF2": [8.6, 9.2, 9.6], "r²SCAN+rVV10": [8.2, 8.9, 9.4], "optB88-vdW": [8.4, 9.0, 9.5], "RPBE": [7.7, 8.4, 9.0], "range": [0.9, 0.8, 0.6], "range_without_RPBE": [0.4, 0.3, 0.2]}}, "from_the_gas": {"about": "Of an ideal gas that is trapped at every collision, and then either leaves or takes this step, on 15 sites a nm².", "collisions_per_site_and_s_at_10_Pa": [8400.0, 7600.0, 7000.0], "log10_chance_per_collision": {"rev-vdW-DF2": [-0.2, -0.6, -1.0], "r²SCAN+rVV10": [-0.4, -0.8, -1.2], "optB88-vdW": [0.0, -0.1, -0.4], "RPBE": [-10.6, -9.4, -8.6], "range": [10.6, 9.3, 8.2], "range_without_RPBE": [0.4, 0.7, 0.8]}}}, "in_rev-vdW-DF2": {"apart": {"Si3H8*": "no bond to the slab", "H*": "H to 1 Si", "SiH3SiHSiH3*": "Si to 1 Si"}, "along_the_path": {"before": {"eV_against_the_top_on_the_structures_mesh": -0.33, "parting_Si5–H6_Å": 1.51, "bonded": "no bond to the slab"}, "top": {"eV_against_the_top_on_the_structures_mesh": 0.0, "parting_Si5–H6_Å": 1.68, "bonded": "Si to 1 Si; H to 1 Si"}, "after": {"eV_against_the_top_on_the_structures_mesh": -0.56, "parting_Si5–H6_Å": 2.5, "bonded": "Si to 1 Si; H to 1 Si"}}, "at_the_top": {"bonds_to_the_slab_Å": {"Si5–Si(l)": [2.78], "H6–Si(l)": [1.69]}, "own_bonds_Å": {"Si1–H2": 1.5, "Si1–H3": 1.5, "Si1–H4": 1.49, "Si1–Si5": 2.35, "Si5–H6": 1.68, "Si5–H7": 1.51, "Si5–Si8": 2.38, "Si8–H9": 1.5, "Si8–H10": 1.5, "Si8–H11": 1.5}, "bader_charge_e": -0.23, "bader_charges_e": {"Si1": 2.02, "Si5": 0.95, "Si8": 1.92}, "work_function_eV": {"the_layer_alone": 4.77, "with_it": 4.67}, "wavenumbers_cm-1": "131i 40 51 66 89 98 100 111 193 346 373 412 440 466 508 533 574 657 718 822 842 897 902 905 909 1352 2052 2115 2128 2142 2142 2149 2151", "structure_Å": "Si1 0.00 0.00 4.78; H2 -0.15 0.11 6.27; H3 1.45 -0.14 4.45; H4 -0.53 1.24 4.14; Si5 -1.04 -1.95 3.99; H6 0.03 -2.52 2.83; H7 -2.55 -1.96 3.99; Si8 -0.40 -3.79 5.34; H9 -0.23 -5.00 4.48; H10 0.91 -3.51 6.01; H11 -1.43 -4.07 6.38; Si(l) -1.56 -0.78 1.52; Si(l) 0.95 -3.39 1.71"}}, "notes": ["Si3H8* is taken as it lands from the gas, with no full bond from its Si to the slab. A form with one may be much lower, and may be the one in which it lands on another face.", "The two faces' tops are bound in unlike ways, so their difference includes a change of path.", "In RPBE the reactant lies above the free molecule at this structure, so barriers and rates from that state mean little there."], "doubts": ["Some of these results are doubtful; see the notes after them."], "notes_on_the_results": {"doubts": ["Si3H8* moves an atom of the slab or the layer by 1.23 Å, so it doesn't simply lie on the face as that was cut.", "In rev-vdW-DF2 3 of 6 starts of Si3H8* didn't stay as they were. The lowest of those moved an atom of the surface by 1.8 Å, 0.38 eV above the given state.", "H* moves an atom of the slab or the layer by 1.5 Å, so it doesn't simply lie on the face as that was cut.", "In rev-vdW-DF2 1 of 5 starts of SiH3SiHSiH3* didn't stay as they were. The lowest of those moved an atom of the surface by 1.7 Å, 0.30 eV above the given state.", "The top moves an atom of the slab or the layer by 1.03 Å, so it doesn't simply lie on the face as that was cut."]}, "run_times": ["a search for a fragment's layers with the learned potential PET-MAD (113 atoms): 3,032 s on 16 vCPUs (AMD EPYC).", "anneals by molecular dynamics, and relaxations with a learned potential, and not DFT (102 atoms): 103 s on one shared H100.", "relaxations with a learned potential, and not DFT (102 atoms): 2 s on one shared H100.", "rev-vdW-DF2 relaxation of a slab in our DFT code, 5 runs (102 atoms): 54 to 176 s each on 16 vCPUs (AMD EPYC, Intel Xeon).", "rev-vdW-DF2 single point on a slab in our DFT code, with a search for lower electronic states, 4 runs (102 to 113 atoms): 35 to 612 s each on 16 vCPUs (AMD EPYC, Intel Xeon).", "a search for a fragment's poses with the learned potential PET-MAD (113 atoms): 778 s on 16 vCPUs (AMD EPYC).", "a search for a step's saddles with the learned potential PET-MAD, 2 runs (113 atoms): 1,483 to 2,313 s each on 16 vCPUs (AMD EPYC, Intel Xeon).", "rev-vdW-DF2 search for a saddle and its ends in our DFT code, with the learned potential PET-MAD choosing the steps, 2 runs (113 atoms): 1,150 to 1,572 s each on 16 vCPUs (Intel Xeon).", "r²SCAN+rVV10 single point on a slab in our DFT code, with a search for lower electronic states, 2 runs (102 to 113 atoms): 143 to 338 s each on 16 vCPUs (AMD EPYC, Intel Xeon).", "optB88-vdW single point on a slab in our DFT code, with a search for lower electronic states, 2 runs (102 to 113 atoms): 68 to 178 s each on 16 vCPUs (AMD EPYC, Intel Xeon).", "RPBE single point on a slab in our DFT code, with a search for lower electronic states, 2 runs (102 to 113 atoms): 34 to 124 s each on 16 vCPUs (AMD EPYC, Intel Xeon).", "rev-vdW-DF2 force constants of an adsorbate by finite differences in our DFT code, 2 runs (113 atoms): 512 to 565 s each on 16 vCPUs (AMD EPYC)."]}